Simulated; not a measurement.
{"formula": "Sr3SbBr3", "space_group": "Pm-3m", "property": "band gap", "method": {"name": "HSE06, without phonons or spin–orbit coupling, but for the values that name the coupling", "program": "dft", "known_error": "In our tests on 150 semiconductors to which it gave 1 to 4 eV, HSE06 missed the measured gap by 0.3 eV on average, and was up to about 1 eV too narrow in ionic ones."}, "notes": ["The change that spin–orbit coupling makes to the gap is from HSE06 made self-consistent with it.", "In our tests on 16 gaps under 4 eV, HSE06 with the coupling was 0.2 eV narrower than measured on average, and it can be 1 eV narrower in an ionic crystal."], "structure": {"cell": {"a": 6.389}, "sites": [["Sr", "3c", 0, 0.5, 0.5], ["Sb", "1b", 0.5, 0.5, 0.5], ["Br", "3d", 0.5, 0, 0]], "relaxed_in": "r²SCAN+rVV10", "starting_structure": "a calculated one, made by putting other elements into a structure from the Materials Project or the Crystallography Open Database and relaxing it with the learned potential PET-OMat"}, "values": {"band_gap_eV": 2.24, "gap_type": "direct", "valence_top_at": "Γ", "conduction_bottom_at": "Γ", "least_direct_gap_eV": 2.24, "band_gap_with_spin_orbit_eV": 2.07, "least_direct_gap_with_spin_orbit_eV": 2.07}, "ground_state": {"method": "r²SCAN+rVV10", "program": "dft", "energy_above_hull_meV_per_atom": 17, "band_gap_eV": 1.83, "band_gap_with_spin_orbit_eV": 1.67, "magnetic_order": "none"}, "run_times": {"this_property": ["HSE06 single point, 2 runs (7 atoms): 5 s (3×3×3 k-mesh) and 6 s (32 k-points) on 16 vCPUs (AMD EPYC).", "HSE06+SOC single point (7 atoms, 3×3×3 k-mesh): 14 s on 16 vCPUs (AMD EPYC 9R45).", "Together these used 6.7 vCPU-minutes."]}}